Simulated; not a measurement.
{"fragment": "Co(iPr-amd)2", "formula": "CoC16H34N4", "covered_by": "Si*, 24 in the cell, or 16.1 a nm²", "abbreviations": {"iPr-amd": "N,N'-diisopropylacetamidinate, C8H17N2"}, "face": "CoSi₂(111)", "about": "Part of a network of reactions for the thermal atomic layer deposition of CoSi2 on itself. The slab was cut from the crystal at rev-vdW-DF2's lattice (a = 5.349 Å), and is 10.7 Å thick, with its lowest 50% of atoms held and Si outermost. In rev-vdW-DF2 it had the lowest surface energy of 18 endings of 9 low-index faces that aren't polar, each in its smallest cell, at chemical potentials midway between those of the film's equilibria with its two neighbouring solids. In rev-vdW-DF2's tests of this slab with Cl, CO and an adatom, a finer k-mesh than the energies' moved an energy of adsorption by up to 0.02 eV (1.6%), a wider cell (where the site was the same) by 0.01 eV (1.2%), and more held layers by 0.09 eV (7.5%), where the percentages are of those energies' mean size.", "method": "Plane-wave PAW DFT in our DFT code. rev-vdW-DF2 made the structures and vibrations, from starts that learned potentials proposed, and r²SCAN+rVV10, optB88-vdW and RPBE are single points on those structures. optB88-vdW is close kin to rev-vdW-DF2, so their agreement shows little. RPBE has no dispersion, so it binds large fragments too weakly, to the slab and to each other. A star marks what is adsorbed. Energies are electronic, with no zero-point energy unless they say so. PET-MAD ran with D3 dispersion. The slab is Co48Si96, with its lowest 72 atoms held, in a cell of 1.49 nm² by 32.5 Å, with a dipole correction. Its k-mesh is 2×2 shifted for structures and 3×3 shifted for energies, which are extrapolated from a Gaussian smearing of 0.2 eV. Each energy had a search for lower electronic states. rev-vdW-DF2's also tested for a magnet, and the other methods have spin only where it found one. In a bond or a structure the slab's atoms are marked (s) and the layer's (l), and z is from the slab's highest atom under the layer alone. Atoms count as bonded within 1.22 times the sum of their covalent radii plus 0.1 Å, and hollows of different stacking aren't told apart. Wavenumbers are with the slab held still, so by the reduced mass the stretch of a bond to one of its atoms is too low, by up to about half where that atom is much the lighter. The layer is held still too, so the stretch of a heavy atom's bond to one of its light atoms can be several times too low. The layer serves as the surface. Its atoms stay near their places in the lowest arrangement found in which all touch the slab, and none of the slab's moves by over about 1.8 Å. Each energy is taken against that layer alone. Whatever the equation names is added to the whole layer. Whether such a layer would form, or last at a process's temperature, isn't tested here.", "the_layer_alone_in_rev-vdW-DF2": {"copies_by_their_bonds": {"Si to 1 Si": 12, "Si to 1 Co and 3 Si": 12}, "contacts_of_bonding_length_between_copies": {"Si–Si": 36}}, "known_errors": ["Against 9 binding energies of H, O and small molecules on Ru, Rh and Ir, derived from measurements, the mean absolute error was 0.33 eV (29% of the mean size) in rev-vdW-DF2, 0.49 (43%) in r²SCAN+rVV10, 0.33 (29%) in optB88-vdW and 0.29 (25%) in RPBE. In rev-vdW-DF2, all of them were too strong. RPBE's error is mostly that of NH₃ and two alkanes, which it binds too weakly or not at all. In rev-vdW-DF2, 7 differences between them of over 0.2 eV (0.61 on average) were 25% off, and 100% had the right sign. So rev-vdW-DF2 missed our pass mark (0.2 eV and 25%, with differences under 50% off and 85% right in sign). Trends between faces are barely tested. No measured case had a halogen, a precursor or a large ligand, or was on Mo or a compound.", "In all 26 whole reactions that were checked against tabulated enthalpies (of metal halides, carbonyls and RuO₄), all four methods put the way from the gaseous precursor to the film too far uphill, by a mean 1.6 to 1.9 eV a molecule (47% to 57% of the mean size). Their spread doesn't show this error, and how it's shared among the steps is unknown.", "That check is of clean faces. Among spectators only two values were checked, water's binding among O on Ru and CO's barrier to burning among O on Rh (with 0.44 of a layer, against the measured 0.5), and the mean absolute error was 0.18 eV (20% of the mean size) in rev-vdW-DF2, 0.33 (37%) in r²SCAN+rVV10, 0.18 (21%) in optB88-vdW and 0.27 (30%) in RPBE. These are too few for a pass.", "A lower arrangement may exist. A fragment that is no step's reactant has seldom had such a start.", "Of 161 random states and tops on covered faces, a search twice as long from another seed found one lower by over 0.1 eV for 29 (18%), by 1.12 eV at most, and only a higher one for 25. It found one for 1 of the 2 that had none.", "In 14 random cases with no spin in the narrower cells, VASP's r²SCAN+rVV10 gave the saddles' heights over their two ends within 0.008 eV of this program's on average (1.0% of their mean size), and 0.04 eV at worst."], "search": "The learned potential PET-MAD relaxed 112 starts, and then 96 changes to the lowest. The starts brought the free molecule down onto the layer, so a lower form may lie behind a barrier. Another learned potential relaxed the lowest again, with more starts. DFT relaxed 4 of the proposed structures.", "reaction": "Co(iPr-amd)2(g) → Co(iPr-amd)2*", "its_energy_eV": {"covered": {"rev-vdW-DF2": -1.6, "r²SCAN+rVV10": -1.28, "optB88-vdW": -1.9, "RPBE": 1.29, "range": "3.19 eV, 210% of their mean size (0.62 eV without RPBE)", "signs": "differ, but only by RPBE's"}, "clean": {"rev-vdW-DF2": -2.97, "r²SCAN+rVV10": -3.02, "optB88-vdW": -3.19, "RPBE": 0.45}}, "rise_from_the_clean_face_eV": {"rev-vdW-DF2": 1.37, "r²SCAN+rVV10": 1.73, "optB88-vdW": 1.29, "RPBE": 0.84, "range": "0.89 eV, 68% of their mean size (0.44 eV without RPBE)", "signs": "agree"}, "in_rev-vdW-DF2": {"bonded": "Co to 1 Si", "bonded_on_the_clean_face": "Co to 1 Co and 1 Si; N to 1 Si (×2)", "bonds_to_the_slab_Å": {"Co1–Si(l)": [2.59]}, "own_bonds_Å": {"C2–C6": 1.5, "Co1–N7": 1.92, "C6–N7": 1.34, "N7–C8": 1.47, "C8–C10": 1.53, "C8–C14": 1.53, "Co1–N18": 1.94, "C6–N18": 1.34, "N18–C19": 1.47, "C19–C21": 1.53, "C19–C25": 1.54, "C29–C33": 1.5, "Co1–N34": 1.97, "C33–N34": 1.34, "N34–C35": 1.47, "C35–C37": 1.52, "C35–C41": 1.54, "Co1–N45": 1.92, "C33–N45": 1.34, "N45–C46": 1.47, "C46–C48": 1.54, "C46–C52": 1.53}, "bader_charge_e": 0.14, "bader_charges_e": {"Co1": 0.93, "C2": 0.01, "C6": 0.98, "N7": -1.09, "C8": 0.37, "C10": 0.01, "C14": 0.02, "N18": -1.08, "C19": 0.37, "C21": 0.01, "C25": 0.02, "C29": -0.0, "C33": 0.98, "N34": -1.1, "C35": 0.35, "C37": 0.02, "C41": 0.02, "N45": -1.09, "C46": 0.36, "C48": 0.02, "C52": 0.01}, "work_function_eV": {"the_layer_alone": 5.13, "with_it": 3.67}, "moment_of_the_cell_μB": 1.48, "wavenumbers_cm-1": "35 39 46 49 66 69 74 83 86 89 95 101 108 112 115 126 130 135 143 152 164 181 199 205 209 219 225 241 247 256 260 274 276 284 294 297 323 346 377 380 391 406 415 422 427 445 455 480 497 518 520 560 577 667 674 777 786 806 817 857 861 892 894 895 901 905 911 921 923 933 934 974 983 999 1003 1039 1043 1093 1097 1103 1107 1112 1118 1133 1133 1146 1155 1164 1171 1270 1284 1296 1302 1308 1320 1324 1327 1334 1335 1339 1343 1348 1350 1354 1358 1360 1362 1377 1393 1414 1417 1419 1420 1422 1424 1425 1431 1434 1435 1437 1438 1441 1446 1447 1448 1450 1453 1457 1463 1471 1480 2874 2917 2929 2931 2934 2937 2940 2940 2941 2944 2948 2948 2976 2992 2993 2994 2996 2999 3000 3002 3003 3004 3010 3013 3014 3020 3020 3023 3027 3028 3032 3036 3045 3073", "structure_Å": "Co1 0.00 0.00 5.42; C2 3.74 -0.67 6.21; H3 4.36 0.22 6.05; H4 4.16 -1.47 5.59; H5 3.82 -0.97 7.26; C6 2.32 -0.41 5.81; N7 1.38 -1.33 5.53; C8 1.37 -2.71 6.01; H9 0.56 -3.18 5.43; C10 2.62 -3.56 5.74; H11 2.34 -4.62 5.85; H12 2.99 -3.43 4.72; H13 3.43 -3.35 6.45; C14 1.01 -2.75 7.50; H15 0.12 -2.13 7.70; H16 0.81 -3.78 7.83; H17 1.85 -2.35 8.10; N18 1.75 0.80 5.65; C19 2.34 1.98 6.29; H20 3.44 1.88 6.24; C21 1.99 3.28 5.57; H22 2.63 3.41 4.68; H23 0.95 3.29 5.22; H24 2.15 4.15 6.23; C25 1.95 2.01 7.78; H26 0.86 2.08 7.91; H27 2.29 1.09 8.29; H28 2.42 2.87 8.28; C29 -3.80 0.68 5.97; H30 -4.18 0.42 6.97; H31 -4.02 1.73 5.77; H32 -4.36 0.08 5.23; C33 -2.33 0.41 5.82; N34 -1.78 -0.80 5.68; C35 -2.60 -1.98 6.00; H36 -3.57 -1.85 5.48; C37 -2.02 -3.30 5.52; H38 -1.59 -3.21 4.51; H39 -2.81 -4.06 5.47; H40 -1.24 -3.68 6.20; C41 -2.88 -2.09 7.51; H42 -1.95 -2.26 8.07; H43 -3.35 -1.18 7.92; H44 -3.56 -2.93 7.71; N45 -1.36 1.33 5.71; C46 -1.44 2.65 6.37; H47 -0.39 2.97 6.45; C48 -1.97 2.56 7.80; H49 -3.06 2.39 7.83; H50 -1.48 1.75 8.36; H51 -1.77 3.51 8.33; C52 -2.15 3.73 5.56; H53 -3.23 3.56 5.46; H54 -1.72 3.80 4.55; H55 -2.01 4.71 6.05; Si(l) 0.13 0.03 2.83"}, "notes": ["Each method takes the free molecule at its own lowest spin, with 1 unpaired electron in rev-vdW-DF2, but 3 in r²SCAN+rVV10 and 3 in RPBE. On the surface they all began from rev-vdW-DF2's spin, so one that favours another may bind it too weakly, by up to several tenths of an eV.", "Co(iPr-amd)2* is bound differently on the clean face (Co to 1 Co and 1 Si; N to 1 Si (×2)), so the two faces' values are of unlike states."], "run_times": ["a search for a fragment's layers with the learned potential PET-MAD (179 atoms): 16,302 s on 16 vCPUs (Intel Xeon).", "anneals by molecular dynamics, and relaxations with a learned potential, and not DFT (168 atoms): 153 s on one shared H100.", "relaxations with a learned potential, and not DFT, 2 runs (168 to 223 atoms): 1 to 55 s each on one shared H100.", "rev-vdW-DF2 relaxation of a slab in our DFT code, 6 runs (168 to 223 atoms): 102 to 2,866 s each on 16 vCPUs (AMD EPYC, Intel Xeon).", "rev-vdW-DF2 single point on a slab in our DFT code, with a search for lower electronic states, 3 runs (168 atoms): 45 to 819 s each on 16 vCPUs (AMD EPYC, Intel Xeon).", "a search for a fragment's poses with the learned potential PET-MAD (223 atoms): 3,983 s on 16 vCPUs (Intel Xeon).", "r²SCAN+rVV10 single point on a slab in our DFT code, with a search for lower electronic states (168 atoms): 731 s on 16 vCPUs (Intel Xeon).", "optB88-vdW single point on a slab in our DFT code, with a search for lower electronic states (168 atoms): 122 s on 16 vCPUs (AMD EPYC).", "RPBE single point on a slab in our DFT code, with a search for lower electronic states (168 atoms): 120 s on 16 vCPUs (AMD EPYC).", "rev-vdW-DF2 single point on a slab in our DFT code, with a search for lower electronic states (223 atoms): 1,015 s on 32 vCPUs (AMD EPYC).", "rev-vdW-DF2 force constants of an adsorbate by finite differences in our DFT code, 10 runs (223 atoms): 2,324 to 6,190 s each on 16 vCPUs (AMD EPYC, Intel Xeon).", "r²SCAN+rVV10 single point on a slab in our DFT code, with a search for lower electronic states (223 atoms): 820 s on 32 vCPUs (AMD EPYC).", "optB88-vdW single point on a slab in our DFT code, with a search for lower electronic states (223 atoms): 412 s on 32 vCPUs (AMD EPYC).", "RPBE single point on a slab in our DFT code, with a search for lower electronic states (223 atoms): 805 s on 32 vCPUs (Intel Xeon)."]}